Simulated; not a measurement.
{"material": "monolayer antimonene on ZrN(100)", "family": "contacts to monolayer semiconductors", "design": {"channel": "antimonene", "contact": "ZrN", "face": null}, "system": "monolayer antimonene on ZrN(100)", "channel": "antimonene", "contact": "ZrN", "contact_structure": "rock salt", "contact_face": "(100)", "method": "One unstrained sheet on a slab of the contact, relaxed in r²SCAN+rVV10 by our DFT code, with 0.1 eV of Gaussian smearing, from a structure that the learned potential PET-MAD had chosen and relaxed. The free sheet's HSE06 band edges, with spin–orbit shifts from r²SCAN in VASP, are placed by the electrostatic potential at the sheet's innermost atoms. The values are the cells' weighted mean.", "check_against_measurements": {"summary": "Against published spectra of 18 monolayers on clean conductors (such as those of Bruix et al.), hole barriers were 0.20 eV off (root mean square, and 0.64 at worst), and the change from one channel to another 0.13 eV off, while three monolayer transistors' electron barriers (Xing et al. and Liu et al.) were 0.16 to 0.63 eV under the calculated ones. The change from one contact to another is much less sure: in those spectra it was 0.23 eV off, no better than predicting no change (0.20), and in devices, mostly of thicker flakes that were calculated as one sheet, it was 0.34 eV off against 0.42, a gain that rests on one laboratory's series, with only 5 of 14 large calculated changes measured at half their size or more. One more measured contact gave no result, as its relaxation didn't settle. A later comparison, with one spectrum each of MoSSe, WSSe, PtTe₂, phosphorene, arsenene and PbI₂ (such as that of Sakano et al.), was worse: their hole barriers were 0.38 eV off (0.73 for phosphorene), and a change of channel 0.41 eV, against 0.73 for predicting none. Beyond those, only the dichalcogenides of Mo and W, PtSe₂, InSe and GaSe were compared. The other properties, the metallic compounds and most of the other contacts weren't.", "properties": {"electron barrier": {"bar": "missed, with an error of 0.23 eV in a change of contact in spectra, against 0.20 for predicting no change, though it met the bar in devices and, over all the spectra, for a change of channel", "least_change_taken_as_resolved": "0.45 eV"}, "hole barrier": {"bar": "missed, with an error of 0.23 eV in a change of contact in spectra, against 0.20 for predicting no change, though it met the bar in devices and, over all the spectra, for a change of channel", "least_change_taken_as_resolved": "0.45 eV"}}, "failed": {"a barrier's change between two contacts, against spectra": "an error in a change of 0.23 eV, against a bar of 0.40 and 0.20 for predicting no change, though it beat that against devices"}}, "limits": "This is an ideal, clean and static contact to an undoped sheet, unlike a metal that is evaporated straight onto one. The free sheet's edges are moved rigidly, which leaves out the contact's screening of the gap and the mixing of their states. Barriers read from transistors can be far lower. Only pure Fe, Co and Ni have spin, and no charge density wave is looked for, though a contact's free top layer can relax into one. The sheet can shift one thin slab's work function by up to about 0.3 eV.", "caution": "Some of these results are doubtful; see the notes after them.", "definitions": "The electron barrier is the sheet's conduction edge less the Fermi level, and the hole barrier the Fermi level less its valence edge. The spacing is between the two facing planes of atoms. The work of separation parts the two without letting either relax.", "free_sheet": {"structure": "buckled honeycomb", "lattice_A": [4.071, 4.071], "ionisation_energy_eV": 4.9, "electron_affinity_eV": 3.431}, "values": {"electron_barrier_eV": 0.565, "hole_barrier_eV": 0.904, "work_function_of_slab_underside_eV": 2.227, "vacuum_level_change_on_adding_sheet_eV": 1.619, "rigid_work_of_separation_J_per_m2": 1.385, "spacing_between_outer_planes_A": 3.047}, "cells": [{"contact_thickness": "4 planes", "contact_strains": [0.0333, -0.0057], "area_A2": 215.25, "weight": 0.5, "values": {"electron_barrier_eV": 0.623, "hole_barrier_eV": 0.847, "work_function_of_slab_underside_eV": 2.202, "vacuum_level_change_on_adding_sheet_eV": 1.67, "rigid_work_of_separation_J_per_m2": 1.482, "spacing_between_outer_planes_A": 3.046}, "largest_force_eV_per_A": 0.029, "structure_from_learned_potential": {"cell_A": [[-4.071, 14.101, 0.0], [-14.247, -3.525, 0.0], [0.0, 0.0, 25.903]], "symbols": ["Sb", "Sb", "Sb", "Sb", "Sb", "Sb", "Sb", "Sb", "Sb", "Sb", "Sb", "Sb", "Sb", "Sb", "Sb", "Sb", "Sb", "Sb", "Sb", "Sb", "Sb", "Sb", "Sb", "Sb", "Sb", "Sb", "Sb", "Sb", "Sb", "Sb", "Zr", "Zr", "Zr", "Zr", "Zr", "Zr", "Zr", "Zr", "Zr", "Zr", "Zr", "Zr", "Zr", "Zr", "Zr", "Zr", "Zr", "Zr", "Zr", "Zr", "N", "N", "N", "N", "N", "N", "N", "N", "N", "N", "N", "N", "N", "N", "N", "N", "N", "N", "N", "N", "Zr", "Zr", "Zr", "Zr", "Zr", "Zr", "Zr", "Zr", "Zr", "Zr", "Zr", "Zr", "Zr", "Zr", "Zr", "Zr", "Zr", "Zr", "Zr", "Zr", "N", "N", "N", "N", "N", "N", "N", "N", "N", "N", "N", "N", "N", "N", "N", "N", "N", "N", "N", "N", "Zr", "Zr", "Zr", "Zr", "Zr", "Zr", "Zr", "Zr", "Zr", "Zr", "Zr", "Zr", "Zr", "Zr", "Zr", "Zr", "Zr", "Zr", "Zr", "Zr", "N", "N", "N", "N", "N", "N", "N", "N", "N", "N", "N", "N", "N", "N", "N", "N", "N", "N", "N", "N", "Zr", "Zr", "Zr", "Zr", "Zr", "Zr", "Zr", "Zr", "Zr", "Zr", "Zr", "Zr", "Zr", "Zr", "Zr", "Zr", "Zr", "Zr", "Zr", "Zr", "N", "N", "N", "N", "N", "N", "N", "N", "N", "N", "N", "N", "N", "N", "N", "N", "N", "N", "N", "N"], "positions_A": [[-27.446, 5.413, 16.731], [-25.587, 6.049, 18.752], [-29.768, 8.127, 17.158], [-27.717, 9.25, 18.802], [-31.839, 11.561, 17.174], [-29.766, 12.768, 18.763], [-23.695, 5.292, 16.804], [-21.603, 5.692, 18.707], [-25.491, 8.349, 17.162], [-23.188, 9.138, 18.776], [-27.761, 11.525, 17.136], [-25.543, 12.288, 18.814], [-29.802, 14.762, 16.731], [-27.417, 16.388, 16.99], [-20.017, 4.106, 16.97], [-17.762, 5.459, 18.25], [-21.168, 7.993, 17.077], [-19.078, 9.147, 18.672], [-23.425, 11.394, 17.074], [-21.503, 12.521, 18.825], [-25.364, 14.324, 16.875], [-23.764, 15.88, 18.654], [-15.844, 3.947, 16.854], [-13.736, 5.954, 17.019], [-17.016, 7.97, 16.989], [-15.195, 9.292, 18.748], [-19.342, 11.539, 17.138], [-17.5, 12.815, 18.897], [-21.534, 14.894, 17.182], [-19.62, 16.127, 18.903], [-6.532, 11.971, 13.876], [-4.278, 9.515, 13.839], [-2.038, 7.028, 13.877], [-8.972, 9.875, 13.896], [-6.698, 7.406, 13.886], [-4.454, 4.923, 13.846], [-2.228, 2.468, 13.837], [-0.021, 0.007, 13.85], [-13.639, 10.226, 13.903], [-11.399, 7.754, 13.854], [-9.153, 5.301, 13.944], [-6.901, 2.832, 13.882], [-4.691, 0.36, 13.874], [-16.113, 8.11, 13.88], [-13.852, 5.646, 13.947], [-11.597, 3.16, 13.878], [-9.355, 0.71, 13.887], [-7.126, -1.77, 13.881], [-14.019, 1.048, 13.876], [-11.794, -1.433, 13.874], [-14.136, -1.233, 13.906], [-15.984, 10.386, 13.886], [-13.758, 7.909, 13.826], [-2.357, 0.172, 13.914], [-4.21, 11.81, 13.886], [-16.19, 5.816, 13.884], [-13.922, 3.342, 13.878], [-11.689, 0.884, 13.921], [-7.025, 0.537, 13.917], [-8.868, 12.166, 13.911], [-6.618, 9.689, 13.888], [-4.348, 7.212, 13.878], [-2.112, 4.752, 13.884], [-9.462, -1.589, 13.92], [-11.297, 10.045, 13.85], [-9.052, 7.571, 13.822], [-6.806, 5.133, 13.86], [-4.56, 2.648, 13.89], [-11.498, 5.496, 13.839], [-9.245, 3.004, 13.885], [-2.341, 0.176, 11.599], [-4.172, 11.81, 11.599], [-16.181, 5.817, 11.599], [-8.854, 12.162, 11.599], [-6.615, 9.694, 11.599], [-4.376, 7.227, 11.599], [-2.137, 4.759, 11.599], [-14.145, -1.234, 11.599], [-9.464, -1.586, 11.599], [-11.296, 10.047, 11.599], [-9.057, 7.579, 11.599], [-6.818, 5.112, 11.599], [-4.58, 2.644, 11.599], [-15.977, 10.4, 11.599], [-13.738, 7.932, 11.599], [-11.5, 5.464, 11.599], [-9.261, 2.996, 11.599], [-7.022, 0.529, 11.599], [-13.942, 3.349, 11.599], [-11.703, 0.881, 11.599], [-14.044, 1.058, 11.71], [-11.805, -1.41, 11.71], [-13.637, 10.223, 11.71], [-2.239, 2.468, 11.71], [-14.247, -3.525, 11.71], [-16.079, 8.108, 11.71], [-13.84, 5.64, 11.71], [-11.601, 3.173, 11.71], [-6.92, 2.82, 11.71], [-4.681, 0.352, 11.71], [-6.513, 11.986, 11.71], [-4.274, 9.518, 11.71], [-16.282, 3.525, 11.71], [-9.362, 0.705, 11.71], [-7.124, -1.763, 11.71], [-8.955, 9.871, 11.71], [-6.716, 7.403, 11.71], [-4.478, 4.935, 11.71], [-11.398, 7.756, 11.71], [-9.159, 5.288, 11.71], [-2.239, 2.468, 9.372], [0.0, 0.0, 9.372], [-16.079, 8.108, 9.372], [-4.681, 0.352, 9.372], [-6.513, 11.986, 9.372], [-4.274, 9.518, 9.372], [-16.282, 3.525, 9.372], [-14.044, 1.058, 9.372], [-9.362, 0.705, 9.372], [-7.124, -1.763, 9.372], [-8.955, 9.871, 9.372], [-6.716, 7.403, 9.372], [-4.478, 4.935, 9.372], [-11.805, -1.41, 9.372], [-13.637, 10.223, 9.372], [-11.398, 7.756, 9.372], [-9.159, 5.288, 9.372], [-6.92, 2.82, 9.372], [-13.84, 5.64, 9.372], [-11.601, 3.173, 9.372], [-13.942, 3.349, 9.303], [-11.703, 0.881, 9.303], [-9.464, -1.586, 9.303], [-2.137, 4.759, 9.303], [-14.145, -1.234, 9.303], [-15.977, 10.4, 9.303], [-13.738, 7.932, 9.303], [-11.5, 5.464, 9.303], [-6.818, 5.112, 9.303], [-4.58, 2.644, 9.303], [-2.341, 0.176, 9.303], [-4.172, 11.81, 9.303], [-16.181, 5.817, 9.303], [-9.261, 2.996, 9.303], [-7.022, 0.529, 9.303], [-8.854, 12.162, 9.303], [-6.615, 9.694, 9.303], [-4.376, 7.227, 9.303], [-11.296, 10.047, 9.303], [-9.057, 7.579, 9.303], [-2.137, 4.759, 7.18], [-14.145, -1.234, 7.18], [-15.977, 10.4, 7.18], [-4.58, 2.644, 7.18], [-2.341, 0.176, 7.18], [-4.172, 11.81, 7.18], [-16.181, 5.817, 7.18], [-13.942, 3.349, 7.18], [-9.261, 2.996, 7.18], [-7.022, 0.529, 7.18], [-8.854, 12.162, 7.18], [-6.615, 9.694, 7.18], [-4.376, 7.227, 7.18], [-11.703, 0.881, 7.18], [-9.464, -1.586, 7.18], [-11.296, 10.047, 7.18], [-9.057, 7.579, 7.18], [-6.818, 5.112, 7.18], [-13.738, 7.932, 7.18], [-11.5, 5.464, 7.18], [-13.84, 5.64, 7.0], [-11.601, 3.173, 7.0], [-9.362, 0.705, 7.0], [-16.282, 3.525, 7.0], [-14.044, 1.058, 7.0], [-11.805, -1.41, 7.0], [-13.637, 10.223, 7.0], [-11.398, 7.756, 7.0], [-6.716, 7.403, 7.0], [-4.478, 4.935, 7.0], [-2.239, 2.468, 7.0], [-14.247, -3.525, 7.0], [-16.079, 8.108, 7.0], [-9.159, 5.288, 7.0], [-6.92, 2.82, 7.0], [-4.681, 0.352, 7.0], [-6.513, 11.986, 7.0], [-4.274, 9.518, 7.0], [-7.124, -1.763, 7.0], [-8.955, 9.871, 7.0]]}, "structure_after_dft": {"cell_A": [[-4.071, 14.101, 0.0], [-14.247, -3.525, 0.0], [0.0, 0.0, 25.903]], "symbols": ["Sb", "Sb", "Sb", "Sb", "Sb", "Sb", "Sb", "Sb", "Sb", "Sb", "Sb", "Sb", "Sb", "Sb", "Sb", "Sb", "Sb", "Sb", "Sb", "Sb", "Sb", "Sb", "Sb", "Sb", "Sb", "Sb", "Sb", "Sb", "Sb", "Sb", "Zr", "Zr", "Zr", "Zr", "Zr", "Zr", "Zr", "Zr", "Zr", "Zr", "Zr", "Zr", "Zr", "Zr", "Zr", "Zr", "Zr", "Zr", "Zr", "Zr", "N", "N", "N", "N", "N", "N", "N", "N", "N", "N", "N", "N", "N", "N", "N", "N", "N", "N", "N", "N", "Zr", "Zr", "Zr", "Zr", "Zr", "Zr", "Zr", "Zr", "Zr", "Zr", "Zr", "Zr", "Zr", "Zr", "Zr", "Zr", "Zr", "Zr", "Zr", "Zr", "N", "N", "N", "N", "N", "N", "N", "N", "N", "N", "N", "N", "N", "N", "N", "N", "N", "N", "N", "N", "Zr", "Zr", "Zr", "Zr", "Zr", "Zr", "Zr", "Zr", "Zr", "Zr", "Zr", "Zr", "Zr", "Zr", "Zr", "Zr", "Zr", "Zr", "Zr", "Zr", "N", "N", "N", "N", "N", "N", "N", "N", "N", "N", "N", "N", "N", "N", "N", "N", "N", "N", "N", "N", "Zr", "Zr", "Zr", "Zr", "Zr", "Zr", "Zr", "Zr", "Zr", "Zr", "Zr", "Zr", "Zr", "Zr", "Zr", "Zr", "Zr", "Zr", "Zr", "Zr", "N", "N", "N", "N", "N", "N", "N", "N", "N", "N", "N", "N", "N", "N", "N", "N", "N", "N", "N", "N"], "positions_A": [[-27.336, 5.383, 16.538], [-25.564, 6.105, 18.569], [-29.546, 8.253, 16.991], [-27.559, 9.532, 18.602], [-31.788, 11.553, 17.012], [-29.722, 12.764, 18.53], [-23.689, 5.235, 16.668], [-21.536, 5.627, 18.496], [-25.432, 8.435, 17.062], [-23.178, 9.172, 18.632], [-27.639, 11.759, 16.914], [-24.984, 12.519, 18.861], [-29.85, 14.821, 16.598], [-27.484, 16.363, 16.972], [-19.738, 4.438, 16.715], [-17.57, 5.475, 18.273], [-21.279, 7.954, 16.936], [-19.185, 9.262, 18.367], [-23.182, 11.406, 16.994], [-21.977, 12.821, 19.051], [-25.344, 14.358, 16.777], [-23.698, 16.164, 18.28], [-15.773, 3.949, 16.756], [-13.722, 5.99, 16.968], [-17.174, 7.945, 16.835], [-15.213, 9.274, 18.392], [-19.225, 11.47, 16.601], [-17.532, 12.68, 18.499], [-21.52, 14.81, 17.091], [-19.574, 16.076, 18.708], [-6.527, 11.978, 13.796], [-4.28, 9.518, 13.769], [-2.052, 7.034, 13.799], [-8.966, 9.874, 13.821], [-6.709, 7.415, 13.789], [-4.467, 4.919, 13.782], [-2.238, 2.466, 13.795], [0.023, -0.004, 13.824], [-13.637, 10.237, 13.818], [-11.399, 7.75, 13.802], [-9.144, 5.298, 13.86], [-6.903, 2.823, 13.812], [-4.686, 0.362, 13.79], [-16.093, 8.099, 13.798], [-13.861, 5.64, 13.849], [-11.598, 3.16, 13.794], [-9.366, 0.709, 13.829], [-7.12, -1.77, 13.806], [-14.031, 1.052, 13.804], [-11.794, -1.42, 13.806], [-14.123, -1.212, 13.768], [-15.982, 10.386, 13.787], [-13.77, 7.915, 13.717], [-2.37, 0.164, 13.762], [-4.212, 11.819, 13.766], [-16.198, 5.818, 13.783], [-13.931, 3.342, 13.759], [-11.696, 0.883, 13.781], [-7.022, 0.534, 13.809], [-8.868, 12.171, 13.792], [-6.624, 9.701, 13.762], [-4.347, 7.201, 13.756], [-2.114, 4.752, 13.781], [-9.454, -1.585, 13.79], [-11.296, 10.066, 13.748], [-9.045, 7.574, 13.721], [-6.807, 5.137, 13.768], [-4.558, 2.639, 13.778], [-11.502, 5.503, 13.736], [-9.251, 3.003, 13.764], [-2.341, 0.176, 11.513], [-4.172, 11.81, 11.513], [-16.181, 5.817, 11.513], [-8.854, 12.162, 11.513], [-6.615, 9.694, 11.513], [-4.376, 7.227, 11.513], [-2.137, 4.759, 11.513], [-14.145, -1.234, 11.513], [-9.464, -1.586, 11.513], [-11.296, 10.047, 11.513], [-9.057, 7.579, 11.513], [-6.818, 5.112, 11.513], [-4.58, 2.644, 11.513], [-15.977, 10.4, 11.513], [-13.738, 7.932, 11.513], [-11.5, 5.464, 11.513], [-9.261, 2.996, 11.513], [-7.022, 0.529, 11.513], [-13.942, 3.349, 11.513], [-11.703, 0.881, 11.513], [-14.044, 1.058, 11.642], [-11.805, -1.41, 11.642], [-13.637, 10.223, 11.642], [-2.239, 2.468, 11.642], [-14.247, -3.525, 11.642], [-16.079, 8.108, 11.642], [-13.84, 5.64, 11.642], [-11.601, 3.173, 11.642], [-6.92, 2.82, 11.642], [-4.681, 0.352, 11.642], [-6.513, 11.986, 11.642], [-4.274, 9.518, 11.642], [-16.282, 3.525, 11.642], [-9.362, 0.705, 11.642], [-7.124, -1.763, 11.642], [-8.955, 9.871, 11.642], [-6.716, 7.403, 11.642], [-4.478, 4.935, 11.642], [-11.398, 7.756, 11.642], [-9.159, 5.288, 11.642], [-2.239, 2.468, 9.323], [0.0, 0.0, 9.323], [-16.079, 8.108, 9.323], [-4.681, 0.352, 9.323], [-6.513, 11.986, 9.323], [-4.274, 9.518, 9.323], [-16.282, 3.525, 9.323], [-14.044, 1.058, 9.323], [-9.362, 0.705, 9.323], [-7.124, -1.763, 9.323], [-8.955, 9.871, 9.323], [-6.716, 7.403, 9.323], [-4.478, 4.935, 9.323], [-11.805, -1.41, 9.323], [-13.637, 10.223, 9.323], [-11.398, 7.756, 9.323], [-9.159, 5.288, 9.323], [-6.92, 2.82, 9.323], [-13.84, 5.64, 9.323], [-11.601, 3.173, 9.323], [-13.942, 3.349, 9.211], [-11.703, 0.881, 9.211], [-9.464, -1.586, 9.211], [-2.137, 4.759, 9.211], [-14.145, -1.234, 9.211], [-15.977, 10.4, 9.211], [-13.738, 7.932, 9.211], [-11.5, 5.464, 9.211], [-6.818, 5.112, 9.211], [-4.58, 2.644, 9.211], [-2.341, 0.176, 9.211], [-4.172, 11.81, 9.211], [-16.181, 5.817, 9.211], [-9.261, 2.996, 9.211], [-7.022, 0.529, 9.211], [-8.854, 12.162, 9.211], [-6.615, 9.694, 9.211], [-4.376, 7.227, 9.211], [-11.296, 10.047, 9.211], [-9.057, 7.579, 9.211], [-2.137, 4.759, 7.112], [-14.145, -1.234, 7.112], [-15.977, 10.4, 7.112], [-4.58, 2.644, 7.112], [-2.341, 0.176, 7.112], [-4.172, 11.81, 7.112], [-16.181, 5.817, 7.112], [-13.942, 3.349, 7.112], [-9.261, 2.996, 7.112], [-7.022, 0.529, 7.112], [-8.854, 12.162, 7.112], [-6.615, 9.694, 7.112], [-4.376, 7.227, 7.112], [-11.703, 0.881, 7.112], [-9.464, -1.586, 7.112], [-11.296, 10.047, 7.112], [-9.057, 7.579, 7.112], [-6.818, 5.112, 7.112], [-13.738, 7.932, 7.112], [-11.5, 5.464, 7.112], [-13.84, 5.64, 6.973], [-11.601, 3.173, 6.973], [-9.362, 0.705, 6.973], [-16.282, 3.525, 6.973], [-14.044, 1.058, 6.973], [-11.805, -1.41, 6.973], [-13.637, 10.223, 6.973], [-11.398, 7.756, 6.973], [-6.716, 7.403, 6.973], [-4.478, 4.935, 6.973], [-2.239, 2.468, 6.973], [-14.247, -3.525, 6.973], [-16.079, 8.108, 6.973], [-9.159, 5.288, 6.973], [-6.92, 2.82, 6.973], [-4.681, 0.352, 6.973], [-6.513, 11.986, 6.973], [-4.274, 9.518, 6.973], [-7.124, -1.763, 6.973], [-8.955, 9.871, 6.973]]}}, {"contact_thickness": "5 planes", "contact_strains": [0.0333, -0.0057], "area_A2": 215.25, "weight": 0.5, "values": {"electron_barrier_eV": 0.508, "hole_barrier_eV": 0.962, "work_function_of_slab_underside_eV": 2.252, "vacuum_level_change_on_adding_sheet_eV": 1.569, "rigid_work_of_separation_J_per_m2": 1.288, "spacing_between_outer_planes_A": 3.048}, "largest_force_eV_per_A": 0.021, "structure_from_learned_potential": {"cell_A": [[-4.071, 14.101, 0.0], [-14.247, -3.525, 0.0], [0.0, 0.0, 28.192]], "symbols": ["Sb", "Sb", "Sb", "Sb", "Sb", "Sb", "Sb", "Sb", "Sb", "Sb", "Sb", "Sb", "Sb", "Sb", "Sb", "Sb", "Sb", "Sb", "Sb", "Sb", "Sb", "Sb", "Sb", "Sb", "Sb", "Sb", "Sb", "Sb", "Sb", "Sb", "Zr", "Zr", "Zr", "Zr", "Zr", "Zr", "Zr", "Zr", "Zr", "Zr", "Zr", "Zr", "Zr", "Zr", "Zr", "Zr", "Zr", "Zr", "Zr", "Zr", "N", "N", "N", "N", "N", "N", "N", "N", "N", "N", "N", "N", "N", "N", "N", "N", "N", "N", "N", "N", "Zr", "Zr", "Zr", "Zr", "Zr", "Zr", "Zr", "Zr", "Zr", "Zr", "Zr", "Zr", "Zr", "Zr", "Zr", "Zr", "Zr", "Zr", "Zr", "Zr", "N", "N", "N", "N", "N", "N", "N", "N", "N", "N", "N", "N", "N", "N", "N", "N", "N", "N", "N", "N", "Zr", "Zr", "Zr", "Zr", "Zr", "Zr", "Zr", "Zr", "Zr", "Zr", "Zr", "Zr", "Zr", "Zr", "Zr", "Zr", "Zr", "Zr", "Zr", "Zr", "N", "N", "N", "N", "N", "N", "N", "N", "N", "N", "N", "N", "N", "N", "N", "N", "N", "N", "N", "N", "Zr", "Zr", "Zr", "Zr", "Zr", "Zr", "Zr", "Zr", "Zr", "Zr", "Zr", "Zr", "Zr", "Zr", "Zr", "Zr", "Zr", "Zr", "Zr", "Zr", "N", "N", "N", "N", "N", "N", "N", "N", "N", "N", "N", "N", "N", "N", "N", "N", "N", "N", "N", "N", "Zr", "Zr", "Zr", "Zr", "Zr", "Zr", "Zr", "Zr", "Zr", "Zr", "Zr", "Zr", "Zr", "Zr", "Zr", "Zr", "Zr", "Zr", "Zr", "Zr", "N", "N", "N", "N", "N", "N", "N", "N", "N", "N", "N", "N", "N", "N", "N", "N", "N", "N", "N", "N"], "positions_A": [[-27.453, 5.42, 19.021], [-25.59, 6.057, 21.038], [-29.77, 8.136, 19.452], [-27.717, 9.254, 21.096], [-31.848, 11.566, 19.467], [-29.772, 12.77, 21.053], [-23.696, 5.292, 19.096], [-21.605, 5.696, 21.0], [-25.491, 8.36, 19.455], [-23.188, 9.141, 21.072], [-27.762, 11.529, 19.431], [-25.544, 12.291, 21.108], [-29.807, 14.762, 19.02], [-27.423, 16.387, 19.282], [-20.025, 4.108, 19.26], [-17.769, 5.468, 20.53], [-21.17, 7.996, 19.371], [-19.08, 9.153, 20.964], [-23.422, 11.399, 19.372], [-21.508, 12.534, 21.126], [-25.367, 14.325, 19.167], [-23.777, 15.886, 20.949], [-15.846, 3.958, 19.142], [-13.734, 5.959, 19.314], [-17.014, 7.983, 19.281], [-15.196, 9.303, 21.042], [-19.349, 11.55, 19.438], [-17.502, 12.823, 21.192], [-21.544, 14.903, 19.48], [-19.627, 16.142, 21.192], [-6.533, 11.972, 16.171], [-4.279, 9.516, 16.133], [-2.039, 7.027, 16.172], [-8.972, 9.877, 16.193], [-6.694, 7.408, 16.181], [-4.451, 4.923, 16.139], [-2.227, 2.467, 16.13], [-0.022, 0.007, 16.143], [-13.641, 10.23, 16.2], [-11.399, 7.756, 16.148], [-9.151, 5.301, 16.243], [-6.898, 2.831, 16.176], [-4.691, 0.361, 16.168], [-16.118, 8.111, 16.176], [-13.854, 5.646, 16.248], [-11.596, 3.158, 16.171], [-9.355, 0.708, 16.183], [-7.126, -1.768, 16.176], [-14.018, 1.046, 16.17], [-11.795, -1.431, 16.168], [-14.134, -1.233, 16.209], [-15.985, 10.386, 16.187], [-13.758, 7.906, 16.125], [-2.358, 0.171, 16.216], [-4.211, 11.811, 16.189], [-16.187, 5.816, 16.183], [-13.921, 3.344, 16.174], [-11.688, 0.885, 16.223], [-7.024, 0.538, 16.219], [-8.868, 12.166, 16.212], [-6.619, 9.689, 16.189], [-4.346, 7.211, 16.18], [-2.11, 4.752, 16.187], [-9.462, -1.589, 16.221], [-11.298, 10.045, 16.152], [-9.052, 7.571, 16.12], [-6.806, 5.134, 16.159], [-4.56, 2.648, 16.192], [-11.497, 5.497, 16.137], [-9.244, 3.005, 16.183], [-2.341, 0.176, 13.909], [-4.172, 11.81, 13.909], [-16.181, 5.817, 13.909], [-8.854, 12.162, 13.909], [-6.615, 9.694, 13.909], [-4.376, 7.227, 13.909], [-2.137, 4.759, 13.909], [-14.145, -1.234, 13.909], [-9.464, -1.586, 13.909], [-11.296, 10.047, 13.909], [-9.057, 7.579, 13.909], [-6.818, 5.112, 13.909], [-4.58, 2.644, 13.909], [-15.977, 10.4, 13.909], [-13.738, 7.932, 13.909], [-11.5, 5.464, 13.909], [-9.261, 2.996, 13.909], [-7.022, 0.529, 13.909], [-13.942, 3.349, 13.909], [-11.703, 0.881, 13.909], [-14.044, 1.058, 13.978], [-11.805, -1.41, 13.978], [-13.637, 10.223, 13.978], [-2.239, 2.468, 13.978], [-14.247, -3.525, 13.978], [-16.079, 8.108, 13.978], [-13.84, 5.64, 13.978], [-11.601, 3.173, 13.978], [-6.92, 2.82, 13.978], [-4.681, 0.352, 13.978], [-6.513, 11.986, 13.978], [-4.274, 9.518, 13.978], [-16.282, 3.525, 13.978], [-9.362, 0.705, 13.978], [-7.124, -1.763, 13.978], [-8.955, 9.871, 13.978], [-6.716, 7.403, 13.978], [-4.478, 4.935, 13.978], [-11.398, 7.756, 13.978], [-9.159, 5.288, 13.978], [-2.239, 2.468, 11.634], [0.0, 0.0, 11.634], [-16.079, 8.108, 11.634], [-4.681, 0.352, 11.634], [-6.513, 11.986, 11.634], [-4.274, 9.518, 11.634], [-16.282, 3.525, 11.634], [-14.044, 1.058, 11.634], [-9.362, 0.705, 11.634], [-7.124, -1.763, 11.634], [-8.955, 9.871, 11.634], [-6.716, 7.403, 11.634], [-4.478, 4.935, 11.634], [-11.805, -1.41, 11.634], [-13.637, 10.223, 11.634], [-11.398, 7.756, 11.634], [-9.159, 5.288, 11.634], [-6.92, 2.82, 11.634], [-13.84, 5.64, 11.634], [-11.601, 3.173, 11.634], [-13.942, 3.349, 11.638], [-11.703, 0.881, 11.638], [-9.464, -1.586, 11.638], [-2.137, 4.759, 11.638], [-14.145, -1.234, 11.638], [-15.977, 10.4, 11.638], [-13.738, 7.932, 11.638], [-11.5, 5.464, 11.638], [-6.818, 5.112, 11.638], [-4.58, 2.644, 11.638], [-2.341, 0.176, 11.638], [-4.172, 11.81, 11.638], [-16.181, 5.817, 11.638], [-9.261, 2.996, 11.638], [-7.022, 0.529, 11.638], [-8.854, 12.162, 11.638], [-6.615, 9.694, 11.638], [-4.376, 7.227, 11.638], [-11.296, 10.047, 11.638], [-9.057, 7.579, 11.638], [-2.137, 4.759, 9.369], [-14.145, -1.234, 9.369], [-15.977, 10.4, 9.369], [-4.58, 2.644, 9.369], [-2.341, 0.176, 9.369], [-4.172, 11.81, 9.369], [-16.181, 5.817, 9.369], [-13.942, 3.349, 9.369], [-9.261, 2.996, 9.369], [-7.022, 0.529, 9.369], [-8.854, 12.162, 9.369], [-6.615, 9.694, 9.369], [-4.376, 7.227, 9.369], [-11.703, 0.881, 9.369], [-9.464, -1.586, 9.369], [-11.296, 10.047, 9.369], [-9.057, 7.579, 9.369], [-6.818, 5.112, 9.369], [-13.738, 7.932, 9.369], [-11.5, 5.464, 9.369], [-13.84, 5.64, 9.331], [-11.601, 3.173, 9.331], [-9.362, 0.705, 9.331], [-16.282, 3.525, 9.331], [-14.044, 1.058, 9.331], [-11.805, -1.41, 9.331], [-13.637, 10.223, 9.331], [-11.398, 7.756, 9.331], [-6.716, 7.403, 9.331], [-4.478, 4.935, 9.331], [-2.239, 2.468, 9.331], [-14.247, -3.525, 9.331], [-16.079, 8.108, 9.331], [-9.159, 5.288, 9.331], [-6.92, 2.82, 9.331], [-4.681, 0.352, 9.331], [-6.513, 11.986, 9.331], [-4.274, 9.518, 9.331], [-7.124, -1.763, 9.331], [-8.955, 9.871, 9.331], [-16.282, 3.525, 7.186], [-14.044, 1.058, 7.186], [-11.805, -1.41, 7.186], [-4.478, 4.935, 7.186], [-2.239, 2.468, 7.186], [0.0, 0.0, 7.186], [-16.079, 8.108, 7.186], [-13.84, 5.64, 7.186], [-9.159, 5.288, 7.186], [-6.92, 2.82, 7.186], [-4.681, 0.352, 7.186], [-6.513, 11.986, 7.186], [-4.274, 9.518, 7.186], [-11.601, 3.173, 7.186], [-9.362, 0.705, 7.186], [-7.124, -1.763, 7.186], [-8.955, 9.871, 7.186], [-6.716, 7.403, 7.186], [-13.637, 10.223, 7.186], [-11.398, 7.756, 7.186], [-13.738, 7.932, 7.0], [-11.5, 5.464, 7.0], [-9.261, 2.996, 7.0], [-16.181, 5.817, 7.0], [-13.942, 3.349, 7.0], [-11.703, 0.881, 7.0], [-9.464, -1.586, 7.0], [-11.296, 10.047, 7.0], [-6.615, 9.694, 7.0], [-4.376, 7.227, 7.0], [-2.137, 4.759, 7.0], [-14.145, -1.234, 7.0], [-15.977, 10.4, 7.0], [-9.057, 7.579, 7.0], [-6.818, 5.112, 7.0], [-4.58, 2.644, 7.0], [-2.341, 0.176, 7.0], [-4.172, 11.81, 7.0], [-7.022, 0.529, 7.0], [-8.854, 12.162, 7.0]]}, "structure_after_dft": {"cell_A": [[-4.071, 14.101, 0.0], [-14.247, -3.525, 0.0], [0.0, 0.0, 28.192]], "symbols": ["Sb", "Sb", "Sb", "Sb", "Sb", "Sb", "Sb", "Sb", "Sb", "Sb", "Sb", "Sb", "Sb", "Sb", "Sb", "Sb", "Sb", "Sb", "Sb", "Sb", "Sb", "Sb", "Sb", "Sb", "Sb", "Sb", "Sb", "Sb", "Sb", "Sb", "Zr", "Zr", "Zr", "Zr", "Zr", "Zr", "Zr", "Zr", "Zr", "Zr", "Zr", "Zr", "Zr", "Zr", "Zr", "Zr", "Zr", "Zr", "Zr", "Zr", "N", "N", "N", "N", "N", "N", "N", "N", "N", "N", "N", "N", "N", "N", "N", "N", "N", "N", "N", "N", "Zr", "Zr", "Zr", "Zr", "Zr", "Zr", "Zr", "Zr", "Zr", "Zr", "Zr", "Zr", "Zr", "Zr", "Zr", "Zr", "Zr", "Zr", "Zr", "Zr", "N", "N", "N", "N", "N", "N", "N", "N", "N", "N", "N", "N", "N", "N", "N", "N", "N", "N", "N", "N", "Zr", "Zr", "Zr", "Zr", "Zr", "Zr", "Zr", "Zr", "Zr", "Zr", "Zr", "Zr", "Zr", "Zr", "Zr", "Zr", "Zr", "Zr", "Zr", "Zr", "N", "N", "N", "N", "N", "N", "N", "N", "N", "N", "N", "N", "N", "N", "N", "N", "N", "N", "N", "N", "Zr", "Zr", "Zr", "Zr", "Zr", "Zr", "Zr", "Zr", "Zr", "Zr", "Zr", "Zr", "Zr", "Zr", "Zr", "Zr", "Zr", "Zr", "Zr", "Zr", "N", "N", "N", "N", "N", "N", "N", "N", "N", "N", "N", "N", "N", "N", "N", "N", "N", "N", "N", "N", "Zr", "Zr", "Zr", "Zr", "Zr", "Zr", "Zr", "Zr", "Zr", "Zr", "Zr", "Zr", "Zr", "Zr", "Zr", "Zr", "Zr", "Zr", "Zr", "Zr", "N", "N", "N", "N", "N", "N", "N", "N", "N", "N", "N", "N", "N", "N", "N", "N", "N", "N", "N", "N"], "positions_A": [[-27.388, 5.367, 18.916], [-25.581, 5.99, 20.965], [-29.725, 8.078, 19.356], [-27.731, 9.243, 21.024], [-31.774, 11.464, 19.425], [-29.754, 12.729, 21.001], [-23.7, 5.214, 19.034], [-21.57, 5.583, 20.885], [-25.509, 8.322, 19.461], [-23.217, 9.133, 21.007], [-27.765, 11.507, 19.383], [-25.513, 12.326, 20.971], [-29.849, 14.715, 18.989], [-27.522, 16.324, 19.334], [-19.809, 4.214, 19.174], [-17.627, 5.399, 20.603], [-21.295, 7.917, 19.318], [-19.172, 9.08, 20.852], [-23.45, 11.338, 19.293], [-21.521, 12.515, 20.933], [-25.343, 14.391, 19.083], [-23.699, 15.919, 20.788], [-15.75, 3.942, 19.117], [-13.685, 5.922, 19.349], [-17.208, 7.876, 19.172], [-15.257, 9.136, 20.796], [-19.346, 11.452, 19.282], [-17.517, 12.673, 21.054], [-21.495, 14.872, 19.338], [-19.586, 16.044, 21.07], [-6.534, 11.966, 16.173], [-4.266, 9.52, 16.135], [-2.048, 7.032, 16.171], [-8.977, 9.869, 16.193], [-6.675, 7.418, 16.173], [-4.457, 4.923, 16.151], [-2.236, 2.472, 16.145], [-0.026, 0.015, 16.163], [-13.635, 10.234, 16.188], [-11.408, 7.754, 16.167], [-9.135, 5.311, 16.233], [-6.902, 2.838, 16.176], [-4.704, 0.363, 16.171], [-16.115, 8.109, 16.169], [-13.872, 5.652, 16.222], [-11.59, 3.17, 16.162], [-9.36, 0.706, 16.181], [-7.129, -1.78, 16.183], [-14.018, 1.042, 16.179], [-11.79, -1.444, 16.18], [-14.135, -1.232, 16.194], [-15.988, 10.386, 16.182], [-13.771, 7.907, 16.123], [-2.357, 0.174, 16.189], [-4.219, 11.821, 16.166], [-16.194, 5.824, 16.191], [-13.931, 3.35, 16.161], [-11.691, 0.884, 16.196], [-7.028, 0.539, 16.202], [-8.875, 12.163, 16.196], [-6.624, 9.694, 16.179], [-4.347, 7.211, 16.167], [-2.107, 4.754, 16.169], [-9.462, -1.588, 16.207], [-11.298, 10.048, 16.159], [-9.043, 7.568, 16.124], [-6.805, 5.146, 16.169], [-4.553, 2.643, 16.179], [-11.497, 5.497, 16.144], [-9.252, 3.013, 16.175], [-2.341, 0.176, 13.924], [-4.172, 11.81, 13.924], [-16.181, 5.817, 13.924], [-8.854, 12.162, 13.924], [-6.615, 9.694, 13.924], [-4.376, 7.227, 13.924], [-2.137, 4.759, 13.924], [-14.145, -1.234, 13.924], [-9.464, -1.586, 13.924], [-11.296, 10.047, 13.924], [-9.057, 7.579, 13.924], [-6.818, 5.112, 13.924], [-4.58, 2.644, 13.924], [-15.977, 10.4, 13.924], [-13.738, 7.932, 13.924], [-11.5, 5.464, 13.924], [-9.261, 2.996, 13.924], [-7.022, 0.529, 13.924], [-13.942, 3.349, 13.924], [-11.703, 0.881, 13.924], [-14.044, 1.058, 13.953], [-11.805, -1.41, 13.953], [-13.637, 10.223, 13.953], [-2.239, 2.468, 13.953], [-14.247, -3.525, 13.953], [-16.079, 8.108, 13.953], [-13.84, 5.64, 13.953], [-11.601, 3.173, 13.953], [-6.92, 2.82, 13.953], [-4.681, 0.352, 13.953], [-6.513, 11.986, 13.953], [-4.274, 9.518, 13.953], [-16.282, 3.525, 13.953], [-9.362, 0.705, 13.953], [-7.124, -1.763, 13.953], [-8.955, 9.871, 13.953], [-6.716, 7.403, 13.953], [-4.478, 4.935, 13.953], [-11.398, 7.756, 13.953], [-9.159, 5.288, 13.953], [-2.239, 2.468, 11.638], [0.0, 0.0, 11.638], [-16.079, 8.108, 11.638], [-4.681, 0.352, 11.638], [-6.513, 11.986, 11.638], [-4.274, 9.518, 11.638], [-16.282, 3.525, 11.638], [-14.044, 1.058, 11.638], [-9.362, 0.705, 11.638], [-7.124, -1.763, 11.638], [-8.955, 9.871, 11.638], [-6.716, 7.403, 11.638], [-4.478, 4.935, 11.638], [-11.805, -1.41, 11.638], [-13.637, 10.223, 11.638], [-11.398, 7.756, 11.638], [-9.159, 5.288, 11.638], [-6.92, 2.82, 11.638], [-13.84, 5.64, 11.638], [-11.601, 3.173, 11.638], [-13.942, 3.349, 11.656], [-11.703, 0.881, 11.656], [-9.464, -1.586, 11.656], [-2.137, 4.759, 11.656], [-14.145, -1.234, 11.656], [-15.977, 10.4, 11.656], [-13.738, 7.932, 11.656], [-11.5, 5.464, 11.656], [-6.818, 5.112, 11.656], [-4.58, 2.644, 11.656], [-2.341, 0.176, 11.656], [-4.172, 11.81, 11.656], [-16.181, 5.817, 11.656], [-9.261, 2.996, 11.656], [-7.022, 0.529, 11.656], [-8.854, 12.162, 11.656], [-6.615, 9.694, 11.656], [-4.376, 7.227, 11.656], [-11.296, 10.047, 11.656], [-9.057, 7.579, 11.656], [-2.137, 4.759, 9.387], [-14.145, -1.234, 9.387], [-15.977, 10.4, 9.387], [-4.58, 2.644, 9.387], [-2.341, 0.176, 9.387], [-4.172, 11.81, 9.387], [-16.181, 5.817, 9.387], [-13.942, 3.349, 9.387], [-9.261, 2.996, 9.387], [-7.022, 0.529, 9.387], [-8.854, 12.162, 9.387], [-6.615, 9.694, 9.387], [-4.376, 7.227, 9.387], [-11.703, 0.881, 9.387], [-9.464, -1.586, 9.387], [-11.296, 10.047, 9.387], [-9.057, 7.579, 9.387], [-6.818, 5.112, 9.387], [-13.738, 7.932, 9.387], [-11.5, 5.464, 9.387], [-13.84, 5.64, 9.357], [-11.601, 3.173, 9.357], [-9.362, 0.705, 9.357], [-16.282, 3.525, 9.357], [-14.044, 1.058, 9.357], [-11.805, -1.41, 9.357], [-13.637, 10.223, 9.357], [-11.398, 7.756, 9.357], [-6.716, 7.403, 9.357], [-4.478, 4.935, 9.357], [-2.239, 2.468, 9.357], [-14.247, -3.525, 9.357], [-16.079, 8.108, 9.357], [-9.159, 5.288, 9.357], [-6.92, 2.82, 9.357], [-4.681, 0.352, 9.357], [-6.513, 11.986, 9.357], [-4.274, 9.518, 9.357], [-7.124, -1.763, 9.357], [-8.955, 9.871, 9.357], [-16.282, 3.525, 7.208], [-14.044, 1.058, 7.208], [-11.805, -1.41, 7.208], [-4.478, 4.935, 7.208], [-2.239, 2.468, 7.208], [0.0, 0.0, 7.208], [-16.079, 8.108, 7.208], [-13.84, 5.64, 7.208], [-9.159, 5.288, 7.208], [-6.92, 2.82, 7.208], [-4.681, 0.352, 7.208], [-6.513, 11.986, 7.208], [-4.274, 9.518, 7.208], [-11.601, 3.173, 7.208], [-9.362, 0.705, 7.208], [-7.124, -1.763, 7.208], [-8.955, 9.871, 7.208], [-6.716, 7.403, 7.208], [-13.637, 10.223, 7.208], [-11.398, 7.756, 7.208], [-13.738, 7.932, 7.048], [-11.5, 5.464, 7.048], [-9.261, 2.996, 7.048], [-16.181, 5.817, 7.048], [-13.942, 3.349, 7.048], [-11.703, 0.881, 7.048], [-9.464, -1.586, 7.048], [-11.296, 10.047, 7.048], [-6.615, 9.694, 7.048], [-4.376, 7.227, 7.048], [-2.137, 4.759, 7.048], [-14.145, -1.234, 7.048], [-15.977, 10.4, 7.048], [-9.057, 7.579, 7.048], [-6.818, 5.112, 7.048], [-4.58, 2.644, 7.048], [-2.341, 0.176, 7.048], [-4.172, 11.81, 7.048], [-7.022, 0.529, 7.048], [-8.854, 12.162, 7.048]]}}], "notes_on_the_results": {"notes": ["in the first cell, the atoms of the sheet's lowest plane lie from 2.75 to 3.30 Å over the contact's top plane, and the barriers are means over places that differ by up to 0.58 eV", "in the second cell, the atoms of the sheet's lowest plane lie from 2.74 to 3.29 Å over the contact's top plane, and the barriers are means over places that differ by up to 0.62 eV", "a bond in the sheet has changed by over 10%, so the barriers only say where the free sheet's edges would lie"]}, "run_times": ["starting structure from the learned potential PET-MAD, 2 runs (190 to 230 atoms): 168 to 206 s each on 16 vCPUs (AMD EPYC).", "r²SCAN+rVV10 relaxation in our DFT code, 3 runs (190 to 230 atoms): 1,225 to 5,841 s each on 60 vCPUs (AMD EPYC, Intel Xeon).", "r²SCAN+rVV10 single point in our DFT code, 2 runs (190 to 230 atoms): 297 to 442 s each on 60 vCPUs (AMD EPYC).", "r²SCAN+rVV10 single points on the whole and its two parts in our DFT code, 2 runs (190 to 230 atoms): 444 to 649 s each on 60 vCPUs (AMD EPYC)."]}